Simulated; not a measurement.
{"formula": "Tl3Sr2CeSe6", "space_group": "C2/m", "property": "orbital make-up of the electronic states", "method": {"name": "r²SCAN+rVV10, with Löwdin's projections of the states", "program": "our DFT code", "known_error": "In our tests on 61 crystals, our DFT code and VASP agreed within 0.05 eV on a centre and 1 point on a share nine times in ten, but another choice of orbitals often changes a share by 10 to 60% of itself, and typically moves a centre by 0.1 eV, or by 0.3 for an early metal's d and 0.7 for a metal's p."}, "notes": ["Our DFT code projects the states on free atoms' orbitals, made orthogonal by Löwdin's method, and our own script averages over energy, so counts and shares are approximate.", "A shell's centre is the mean energy of the middle 80% of its filled states, over all its element's atoms, and its marks are the means around their 10% and 90% points. Its count includes its share of the bonds, so a formally empty shell has one too.", "Energies are from the Fermi level, and states are counted down to −12 eV, or −17 for Tl 6s, Tl 6p, Ce 5d and Se 4p. A shell may have gaps between its marks, so its centre is a mean and needn't be a level. Weight in a distant band can pull a mark far out, and the centre too.", "Densities of states are of both spins, and are converged to about 5%, except beside narrow peaks and in dips. Those at the Fermi level are averaged over about 0.1 eV, so beside a steep edge they take in its tail.", "The rest of the states lies in shells that aren't named, such as most elements' outer s, or in no orbital, as between the atoms. Most metals' empty p shells aren't projected on, so their neighbours' counts and shares take in part of that weight.", "The empty d shell of Sr is projected on for the shares, and not for the counts.", "The d shells of Sr and Ce are wide enough to take in part of the neighbours' states, so their weight in the filled states and at the Fermi level can be too high.", "These states are calculated without spin–orbit coupling, which would split Ce 4f, Se 4p and Tl 6p.", "The remaining notes are on the crystal's structure and ground state.", "r²SCAN leaves the 4f electron of trivalent Ce at the Fermi level, which can make an insulator a metal. A partly filled 4f shell has several states in r²SCAN, and a calculation can end in one that is up to 0.1 eV per atom above the lowest."], "structure": {"cell": {"a": 7.578, "b": 13.095, "c": 7.75, "beta": 109.07}, "sites": [["Tl", "2a", 0, 0, 0], ["Tl", "4g", 0, 0.3302, 0], ["Sr", "4h", 0, 0.1651, 0.5], ["Ce", "2d", 0, 0.5, 0.5], ["Se", "4i", 0.2676, 0, 0.7294], ["Se", "8j", 0.2291, 0.345, 0.7221]], "relaxed_in": "r²SCAN+rVV10", "starting_structure": "a calculated one from the Alexandria database"}, "values": {"filled_shells": {"Tl 6s": {"electrons_per_atom": 1.8, "centre_eV": -4.09, "lower_mark_eV": -5.2, "upper_mark_eV": -0.3}, "Tl 6p": {"electrons_per_atom": 1.0, "centre_eV": null, "lower_mark_eV": null, "upper_mark_eV": -1.2}, "Ce 5d": {"electrons_per_atom": 2.2, "centre_eV": null, "lower_mark_eV": null, "upper_mark_eV": -0.6}, "Ce 4f": {"electrons_per_atom": 1.0, "centre_eV": -0.76, "lower_mark_eV": -1.7, "upper_mark_eV": -0.1}, "Se 4p": {"electrons_per_atom": 4.8, "centre_eV": -1.58, "lower_mark_eV": -3.3, "upper_mark_eV": -0.6}}, "states_at_the_fermi_level_per_eV_per_atom": 0.58, "mean_states_per_eV_per_atom_in_ranges_from_the_fermi_level": {"−1.5 to 0 eV": 1.01, "−0.3 to 0 eV": 0.6, "0 to 0.3 eV": 0.27, "0 to 1.5 eV": 0.83}, "shares_at_the_fermi_level_percent": {"Se 4p": 51, "Tl 6s": 22, "Ce 4f": 17, "Sr 4d": 4, "Ce 5d": 2, "Tl 6p": 1, "the rest": 3}, "states_at_the_fermi_level_per_eV_per_atom_of_its_element": {"Tl 6s": 0.51, "Tl 6p": 0.023, "Sr 4d": 0.13, "Ce 5d": 0.16, "Ce 4f": 1.18, "Se 4p": 0.59}}, "ground_state": {"method": "r²SCAN+rVV10", "program": "our DFT code", "energy_above_hull_meV_per_atom": 66, "magnetic_order": "none"}, "notes_on_the_results": {"notes": ["Part of Tl 6p lies far down, among the s bands, which pull its lower mark down to −11.8 eV, and can pull its centre too, which comes out at −3.75 eV, so neither is given as a value.", "Part of Ce 5d lies far down, among the s bands, which pull its lower mark down to −11.3 eV, and can pull its centre too, which comes out at −2.92 eV, so neither is given as a value.", "Within 1.5 eV of the Fermi level the density of states, per eV and atom and averaged over about 0.1 eV, is highest (3.23) at +1.05 eV. It stays above half of that from +0.93 to +1.28 eV. Unaveraged, it is under 0.002, as in a gap or a very light band, from about +0.38 to +0.83 eV.", "The remaining notes are on the crystal's structure and ground state.", "The ground state's Fermi level lies about 0.4 eV below a gap of about 0.4 eV, with 1 hole between them for every 12 atoms."]}, "run_times": {"this_property": ["Our DFT code, r²SCAN+rVV10 single point with density of states, 2 runs (12 atoms, 180 k-points, 1,089-point k-mesh for the density of states): 2.0 to 3.6 min each on 16 vCPUs (Intel Xeon).", "Of these, the runs added for the analysis of the shells (methods run: r²SCAN+rVV10) used 33 vCPU-minutes.", "Of these, the runs added for the analysis of the Fermi level (methods run: r²SCAN+rVV10) used 58 vCPU-minutes.", "A calculation may also rest on runs that weren't added for it."]}}